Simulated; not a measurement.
{"formula": "Al2Ge2O7", "space_group": "C2/m", "property": "spin–orbit splittings at the band edges", "method": {"name": "r²SCAN with spin–orbit coupling", "program": "dft", "known_error": "In our tests on 11 semiconductors with no atom heavier than tellurium, r²SCAN's split-off energies were typically 5% under the measured ones (in Carrier and Wei, arXiv:cond-mat/0403409), while its gaps are usually too narrow, and its spin splittings have had only one test against measurement (Sakano et al., arXiv:1205.3005)."}, "notes": ["The bands, and so the gap, were made self-consistent with spin–orbit coupling, with no atom moved.", "The crystal has an inversion, which with time reversal keeps every level twofold, so no band's spins are split.", "Coordinates of k are in the reciprocal axes of the conventional cell.", "The remaining notes are on the crystal's structure and ground state.", "The gap in r²SCAN is typically 20 to 30% too narrow, by our tests."], "structure": {"cell": {"a": 5.969, "b": 8.294, "c": 4.853, "beta": 102.15}, "sites": [["Al", "4g", 0, 0.3116, 0], ["Ge", "4i", 0.25, 0, 0.39], ["O", "2c", 0, 0, 0.5], ["O", "4i", 0.43, 0, 0.7416], ["O", "8j", 0.2336, 0.1797, 0.1958]], "relaxed_in": "r²SCAN", "starting_structure": "a calculated one from the Open Quantum Materials Database"}, "values": {"r²SCAN_gap_without_the_coupling_eV": 4.58, "r²SCAN_gap_with_the_coupling_eV": 4.58, "valence_top_at": "near k = (0.31, 0, 0.19)", "conduction_bottom_at": "Γ", "valence_spin_splitting_meV": 0, "valence_spin_splitting_coefficient_α_eV_Å": 0, "conduction_spin_splitting_meV": 0, "conduction_spin_splitting_coefficient_α_eV_Å": 0}, "ground_state": {"method": "r²SCAN", "program": "dft", "energy_above_hull_meV_per_atom": 123, "magnetic_order": "none"}, "notes_on_the_results": {"notes": ["Without the coupling, neither edge is a threefold level that lies clear of the other bands, so no split-off energy is given.", "The remaining notes are on the crystal's structure and ground state.", "Another structure of this formula, a measured one (COD 1001676) in space group C2/c, lies 95 meV per atom below the crystal."]}, "run_times": {"this_property": ["r²SCAN+SOC single point with band energies (11 atoms, 80 k-points, with a search for the band edges over many further k-points): 11 s on 16 vCPUs (AMD EPYC)."]}}